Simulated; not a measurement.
{"formula": "Ca2GeB2O7", "space_group": "P-42_1m", "property": "surface energy and band edges", "of": {"face": "(2 0 1)", "termination": "O, with O at 0.12 Å, O at 0.32 Å and B at 0.47 Å beneath it as cut"}, "method": {"name": "r²SCAN on a slab, with HSE06 for the band edges that are marked so", "program": "dft", "known_error": "In our tests on ten faces, ionisation energies were on average 0.4 eV off in HSE06 and 0.8 in r²SCAN, and up to 1.1 and 1.7 too low (MgO), and seven faces' affinities 0.3 and 0.4 eV off on average, and up to 0.9 and 1.2; the surface energy is untested."}, "notes": ["The band edges are the crystal's own, and leave out the face's states in the gap.", "The cut parts a slightly buckled plane of atoms, and a face that ends in the whole plane can have very different values.", "The cut breaks 11.5 Ca–O (2.34 to 2.54 Å), 4.6 B–O (1.38 to 1.57 Å) and 2.3 Ge–O (1.75 Å) bonds per nm², for the two new faces together.", "The slab is bare and stoichiometric. A learned potential (PET-OMat) chose its cut and starting positions, from which r²SCAN relaxed it, with its middle held. A reconstruction may have been missed.", "The remaining notes are on the crystal's structure and ground state.", "The gap in r²SCAN is typically 20 to 30% too narrow, by our tests."], "caution": "Some of these results are doubtful; see the notes after them.", "values": {"surface_energy_J_per_m2": 0.83, "ionisation_energy_eV": 6.79, "electron_affinity_eV": 1.51, "ionisation_energy_hse06_eV": 7.56, "electron_affinity_hse06_eV": 1.11, "gap_at_face_eV": 4.93, "filled_surface_states_above_valence_top_eV": 0.19, "empty_surface_states_below_conduction_bottom_eV": 0.16, "tensile_surface_stress_averaged_over_directions_N_per_m": 1.0, "outer_atoms_move_out_from_slab_middle_A": {"O": -0.39}}, "structure": {"cell": {"a": 7.247, "c": 4.814}, "sites": [["Ca", "4e", 0.1595, 0.6595, 0.4907], ["Ge", "2a", 0, 0, 0], ["B", "4e", 0.3687, 0.8687, 0.0459], ["O", "2c", 0, 0.5, 0.838], ["O", "4e", 0.355, 0.855, 0.76], ["O", "8f", 0.0792, 0.1851, 0.7978]], "relaxed_in": "r²SCAN", "starting_structure": "a guess, made by putting other elements into another crystal's structure, and relaxing or resizing it with learned potentials", "slab": {"atoms": 144, "thickness_A": 17.4, "surface_cell": {"a": 7.25, "b": 12.05, "gamma": 90.0}}}, "ground_state": {"method": "r²SCAN", "program": "dft", "energy_above_hull_meV_per_atom": 0, "magnetic_order": "none"}, "notes_on_the_results": {"notes": ["Relaxing moves O atoms by up to 1.2 Å, so the values are of a face that has rearranged, and may no longer end as it was cut.", "Another cut of this face gives 0.72 J/m²."]}, "run_times": {"this_property": ["The learned potential PET-OMat, first guess at the structure, which DFT may not use (24 atoms): 8 s on 4 vCPUs (Intel Xeon).", "The learned potential PET-OMat, screening and relaxations of candidate slabs, 4 runs (at most 128 atoms): from 2.3 min (1 face) to 14 min (12 faces) on 16 vCPUs, summing to 22 min.", "r²SCAN relaxation in a fixed cell, 8 runs (cell with vacuum): from 31 s (48 atoms, 12 k-points, 6 steps) to 96 s (120 atoms, 6 k-points, 9 steps) on 16 vCPUs, summing to 7.6 min.", "r²SCAN single point, 14 runs: from 10 s (72 atoms, 4 k-points, cell with vacuum) to 3.8 min (120 atoms, 49 k-points, cell with vacuum) on 16 vCPUs, summing to 12 min.", "r²SCAN single point, 5 runs: from 13 s (24 atoms, 54 k-points) to 54 s (24 atoms, 63 k-points) on 4 vCPUs, summing to 2.2 min.", "r²SCAN single point with band energies, 4 runs (cell with vacuum): from 47 s (72 atoms, 15 k-points, bands at 22 k-points) to 3.4 min (144 atoms, 6 k-points, bands at 14 k-points) on 16 vCPUs (AMD EPYC), summing to 8.0 min.", "r²SCAN single point with band energies, 2 runs (24 atoms, bands at 1 k-point): 9 s (45 k-points) and 10 s (36 k-points) on 4 vCPUs (AMD EPYC).", "HSE06 single point with band energies (24 atoms, 36 k-points, bands at 1 k-point): 21 s on 16 vCPUs (AMD EPYC).", "HSE06 single point, 4 runs (cell with vacuum): from 53 s (48 atoms, 6 k-points) to 65 s (96 atoms, 2 k-points) on 16 vCPUs (AMD EPYC), summing to 3.9 min.", "Together these used 15 vCPU-hours.", "These runs were for 5 cuts of its faces together."]}}